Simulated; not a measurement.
{"formula": "YbCuAl2", "space_group": "R-3m", "property": "Raman spectrum", "method": {"name": "harmonic modes at Γ, from force constants by perturbation theory in r²SCAN", "program": "The DFT code, with our own scripts for the modes and their symmetries", "known_error": "In our tests on 8 metals, half of 23 measured Raman lines were met within 2.1%, but three were 13 to 15% off."}, "notes": ["The lines' areas aren't calculated.", "The k-points can move a metal's low modes far: in our tests a denser mesh raised one by half in one metal, and made a large imaginary one real in another.", "The values leave out spin–orbit coupling.", "The remaining notes are on the crystal's structure and ground state.", "r²SCAN binds trivalent Yb too weakly, by about 0.6 eV for each Yb atom beyond its usual error, and divalent YbCl₂ by 0.4, in our tests against measurement. It also puts Yb's filled 4f levels too high, which narrows the gap of a compound of divalent Yb or closes it."], "caution": "Some of these results are doubtful; see the notes after them.", "structure": {"cell": {"a": 5.416, "c": 25.123}, "sites": [["Yb", "3a", 0, 0, 0], ["Yb", "6c", 0, 0, 0.1441], ["Cu", "3b", 0, 0, 0.5], ["Cu", "6c", 0, 0, 0.3345], ["Al", "18h", 0.1663, 0.8337, 0.2534]], "relaxed_in": "r²SCAN", "starting_structure": "a calculated one from the Materials Project"}, "values": {"lines_allowed_by_symmetry": 9, "strongest_line_cm-1": null, "strongest_line_percent_of_area": null, "strongest_line_efficiency_1e-9_per_cm_per_sr": null, "total_efficiency_1e-9_per_cm_per_sr": null, "lines": [{"frequency_cm-1": 86, "symmetry": "Eg", "kinetic_energy_and_motion": "Yb 48%, Cu 40%"}, {"frequency_cm-1": 96, "symmetry": "Eg", "kinetic_energy_and_motion": "Cu 49%, Yb 43%"}, {"frequency_cm-1": 99, "symmetry": "A1g", "kinetic_energy_and_motion": "Yb 100%"}, {"frequency_cm-1": 175, "symmetry": "Eg", "kinetic_energy_and_motion": "Al 91%"}, {"frequency_cm-1": 182, "symmetry": "A1g", "kinetic_energy_and_motion": "Cu 97%"}, {"frequency_cm-1": 249, "symmetry": "Eg", "kinetic_energy_and_motion": "Al 90%"}, {"frequency_cm-1": 255, "symmetry": "A1g", "kinetic_energy_and_motion": "Al 99%"}, {"frequency_cm-1": 307, "symmetry": "Eg", "kinetic_energy_and_motion": "Al 99%"}, {"frequency_cm-1": 422, "symmetry": "A1g", "kinetic_energy_and_motion": "Al 98%"}], "optical_modes_by_where_symmetry_allows_them": {"Raman": "4A1g + 5Eg", "infrared": "5A2u + 6Eu", "neither Raman nor infrared": "A1u + A2g"}}, "ground_state": {"method": "r²SCAN", "program": "dft", "energy_above_hull_meV_per_atom": 8, "magnetic_order": "none"}, "notes_on_the_results": {"notes": ["In r²SCAN the crystal has no gap, so any laser would be in resonance.", "A separate calculation of its harmonic spectrum, by frozen waves, found no imaginary mode at its own wavevectors.", "The remaining notes are on the crystal's structure and ground state.", "Spin–orbit coupling takes the ground state's density of states at the Fermi level from 0.67 to 1.18 per eV per atom. So large a change may come from a sharp peak, and is then unreliable."]}, "run_times": {"this_property": ["r²SCAN DFPT Γ-point phonons with their ground state (12 atoms, 500 k-points): 59 min on 16 vCPUs (Intel Xeon)."]}}